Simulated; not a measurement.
{"formula": "Zr5CoSn3", "space_group": "P6_3/mcm", "property": "magnetic ground state among collinear orders", "method": {"name": "r²SCAN", "program": "dft", "known_error": "On metals of V to Ni other than oxides and halides in our tests, it told rightly whether a magnet has a net moment or is an antiferromagnet in 82 of 96, made strong magnets' net moments 14% too large on average, and gave moments to 13 of 22 that have no magnetic order. Its competing phases and elements may have used any of our builds. Put on one zero, their energies agreed within 0.13 meV per atom in nine of ten, but about one magnetic run in fifty ended in another state."}, "notes": ["The moments are spins alone, and a site's is that within a sphere whose radius is about 0.4 of its atom's shortest bond.", "A label such as Zr2 counts that element's sites, in the structure's order.", "The values with spin–orbit coupling rest on a further run, with no atom moved and the spins started along c. All the others leave it out.", "Moments that are too large can reverse the polarisation's sign, as they do in iron.", "r²SCAN puts the magnetic metals Cr, Fe and Co too low in energy beside many of their compounds, so one that has been made can seem unstable, most of all where that element is among its competing phases.", "In our tests r²SCAN made most magnetic metals' net moments too large, a few by over half. A weak moment can be several times too large, and even a large one may not be real."], "caution": "Some of these results are doubtful; see the notes after them.", "structure": {"cell": {"a": 8.66, "c": 5.847}, "sites": [["Zr", "4d", "1/3", "2/3", 0], ["Zr", "6g", 0.2526, 0, 0.25], ["Co", "2b", 0, 0, 0], ["Sn", "6g", 0.6075, 0, 0.25]], "relaxed_in": "r²SCAN", "starting_structure": "a guess, made by putting other elements into a known structure and scaling its cell"}, "values": {"magnetic_order": "ferromagnetic", "kind_of_order_is_decided_in_this_method": true, "net_moment_μB_per_formula_unit": 0.85, "magnetisation_T": 0.052, "site_moments_μB": {"Zr2": -0.13, "Co": 1.6, "Sn": 0.03}, "spin_polarisation_at_fermi_level_percent": -6, "with_spin_orbit": {"sizes_of_spin_moments_μB": {"Co": 1.56}, "net_spin_moment_μB_per_formula_unit": 0.7}, "without_it_on_the_same_k_points": {"sizes_of_spin_moments_μB": {"Co": 1.56}, "net_spin_moment_μB_per_formula_unit": 0.7}, "list_of_orders": [{"order": "parallel spins", "energy_meV_per_magnetic_atom": 0}, {"order": "spins opposed in none of the Co–Co pairs at 2.92 Å and 1/3 at 8.67 Å", "energy_meV_per_magnetic_atom": 8.4}, {"order": "spins opposed in none of the Co–Co pairs at 2.92 Å and 2/3 at 8.67 Å", "energy_meV_per_magnetic_atom": 15.4}, {"order": "spins opposed in half of the Co–Co pairs at 2.92 Å and 2/3 at 8.67 Å", "energy_meV_per_magnetic_atom": 37}, {"order": "spins opposed in all of the Co–Co pairs at 2.92 Å and none at 8.67 Å", "energy_meV_per_magnetic_atom": 52}]}, "ground_state": {"method": "r²SCAN", "program": "dft", "energy_above_hull_meV_per_atom": 1}, "notes_on_the_results": {"notes": ["By their coarse meshes of k-points, the list's energies can be several meV off.", "The polarisation is averaged over about 0.1 eV, and is negative since it favours the minority spin.", "This is the lowest state found from eight collinear starts. The list's distances and energies, per Co, are from rougher runs with fewer k-points, on the structure relaxed from parallel spins. With the two compared states relaxed and with the full k-points, the best other state of short period (spins opposed in none of the pairs at 2.92 Å and 2/3 at 8.67 Å) lies 12.9 meV per Co higher. An order that turns over less often, as with two layers up and two down, or unevenly, as with one spin in four, lies closer to parallel spins, at +5.9 meV per Co with the full k-points, but isn't counted as the best other state. The list leaves out further states, from +58 up."]}}